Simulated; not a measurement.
{"formula": "RhGeTe", "space_group": "Pbca", "property": "point defect", "of": {"defect": "Te vacancy"}, "method": {"name": "r²SCAN supercell at one k-point, searched from several starting structures in PBEsol, corrected for its size, and set against HSE06's band edges", "program": "VASP 6.6.1, with our DFT code for the band edges and the permittivity, and pydefect 0.10.1 for the correction", "known_error": "Seven anion vacancies' levels were 0.6 eV from measured ones on average; formation energies were 0.5 eV off for Schottky and Frenkel pairs, nearly all in halides, and a like calculation of neutral oxygen vacancies was 0.8 eV off."}, "notes": ["Charges from +2 to −2 were calculated, in a supercell of 96 atoms whose images lie 12.8 Å apart. There, at one mean-value k-point, away from Γ, VASP relaxed 14 defect structures with PBEsol, and then, with r²SCAN, the best at each charge that the defect held. A relaxation stops, often at its first step in the second functional, once it is predicted to gain under 4 meV more in the first or 8 meV in the second, and that gain is counted. One that runs out of steps may have up to 50 meV left. The size correction (after Kumagai and Oba) uses a static permittivity of 26 to 29 by axis, from our DFT code's perturbation theory with r²SCAN. That functional gives this crystal a direct gap of only 0.49 eV, so the permittivity is a rough one, from a coarse k-mesh that avoids the points of high symmetry."], "caution": "Some of these results are doubtful; see the notes after them.", "structure": {"cell": {"a": 6.39, "b": 6.423, "c": 11.611}, "sites": [["Rh", "8c", 0.0035, 0.1126, 0.1105], ["Ge", "8c", 0.1549, 0.7322, 0.5699], ["Te", "8c", 0.1161, 0.5022, 0.8261]], "relaxed_in": "r²SCAN", "starting_structure": "a calculated one from the Materials Project"}, "values": {"host_band_gap_eV": 0.66, "stable_charges": [2, 1, 0], "further_charges_may_be_stable": true, "transition_levels": [{"charges": "+2/+1", "above_valence_band_eV": 0.34, "below_conduction_band_eV": 0.32}, {"charges": "+1/0", "above_valence_band_eV": null, "below_conduction_band_eV": null}], "formation_energy_with_fermi_level_at_valence_band_top_eV": {"+2": 1.84, "+1": 2.18, "0": null}, "formation_energy_with_fermi_level_in_mid_gap_eV": 2.51, "growth_for_these_energies": {"favours_the_defect": "most", "chemical_potentials_from_elements_at_0_K_eV": {"Te": -0.44}, "in_equilibrium_with": ["solid RhGe from the Materials Project"]}, "opposite_growth": {"chemical_potentials_from_elements_at_0_K_eV": {"Te": -0.06}, "in_equilibrium_with": ["solid RhTe₂ (structure by analogy)", "solid Rh₂Ge₃Te₃ from our own calculations"], "adds_to_formation_energy_eV": 0.38}, "unpaired_electrons": {"+2": 0, "+1": 1}, "capture_of_a_carrier": {"charge_before": 1, "captures": "hole", "zero_phonon_line_eV": 0.34, "relaxation_energy_eV": 0.06, "mean_phonon_energy_meV": null, "huang_rhys_factor": null, "classical_barrier_to_nonradiative_capture_eV": null, "emission_peak_if_radiative_eV": 0.28, "emission_width_at_300_K_eV": 0.13}}, "ground_state": {"method": "r²SCAN", "program": "our DFT code", "energy_above_hull_meV_per_atom": 0, "magnetic_order": "none"}, "notes_on_the_results": {"notes": ["Aligned by the mean electrostatic potential, HSE06's valence-band top lies 0.21 eV below r²SCAN's, and its conduction-band bottom 0.08 eV above r²SCAN's, whose gap is 0.37 eV with the supercell's settings. These values leave out spin–orbit coupling, which hardly changes the ground state's gap. Unless it is said below, a deep level stays put while those edges move, so its depth changes by that edge's shift.", "The level (+1/0) isn't given: a further electron may well be held like the one before it, but this method can't show how deeply. It isn't known whether the defect can turn negative.", "At a charge of +1, with one unpaired electron, its 3 nearest Rh (at first 2.70 Å away) move about 0.1 Å outwards, and its nearest Ge (at first 2.73 Å away) moves about 0.25 Å outwards. At a charge of +2, its 3 nearest Rh (at first 2.70 Å away) move about 0.1 Å outwards, and its nearest Ge (at first 2.73 Å away) moves about 0.25 Å outwards.", "At a charge of +1 the defect can capture a hole from the valence-band top, which frees 0.34 eV. The atoms then move, by 1.2 amu^½ Å in mass-weighted distance, and give 0.06 eV to phonons, so the emission peaks at 0.28 eV. Of that relaxation, 0.02 eV is the correction for the cell's size, mostly for the ions' polarisation beyond it. The motion and its forces are only those within the cell. They relax too little within the cell for the phonons' energy to be told from noise, but by a classical estimate the band is 0.13 eV wide at half its height at 300 K. As it came, that energy is 21 meV, for a Huang–Rhys factor of 2.8, which is only for information. The two states' parabolas cross 0.32 eV up, which is the classical barrier to capture without light. Any error in HSE06's gap passes into these energies. With so little relaxation the barrier can't be told from noise either. In our tests in GaN, this method's emission peaks were 0.15 to 0.9 eV too low.", "These further numbers aren't settled. By r²SCAN's own states, at +2, +1, 0, −1 and −2, (+1/0) lies 0.01 eV inside the conduction band. A carrier in a wide orbital is counted from its band edge there, and moves with it from r²SCAN to HSE06. The energy of so spread an electron depends on the cell. At its one k-point, the perfect crystal's lowest empty level lies 0.26 eV above the conduction-band bottom.", "These numbers aren't settled, and are only for information. With the Fermi level at the valence-band top, the formation energy came out at 2.83 eV or less at a charge of 0. A bound isn't a run's energy, but that of the next charge with a weakly bound carrier added.", "With the Fermi level at the valence-band top, the formation energy is 3.67 eV at a charge of −1 and 4.65 eV at −2. By these runs those charges are never stable, and in a larger cell the defect may not keep them.", "The remaining notes are on the crystal's structure and ground state.", "The ground state's band edges weren't searched for again with spin–orbit coupling, so its gap with that may be too wide.", "In r²SCAN, a gap as narrow as this crystal's is often half the real one, or less."]}, "run_times": {"this_property": ["Our DFT code, r²SCAN single point (24 atoms, 18 k-points): 15 s on 4 vCPUs (Intel Xeon 6975P-C).", "Our DFT code, HSE06 single point with band energies (24 atoms, 54 k-points, bands at 5 k-points): 7.0 min on 32 vCPUs (AMD EPYC).", "Our DFT code, HSE06 single point (24 atoms, 54 k-points): 3.8 min on 32 vCPUs (AMD EPYC).", "Our DFT code, r²SCAN single point with band energies (24 atoms, 75 k-points, bands at 4 k-points): 35 s on 4 vCPUs (Intel Xeon 6975P-C).", "Our DFT code, r²SCAN DFPT permittivity and Born charges with their ground state (24 atoms, 18 k-points): 9.4 min on 16 vCPUs (AMD EPYC).", "Our DFT code, r²SCAN DFPT Γ-point phonons with their ground state (24 atoms, 18 k-points): 90 min on 16 vCPUs (AMD EPYC).", "pydefect, finite-size charge corrections, 16 runs: 1 to 3 s each on 4 vCPUs, summing to 39 s.", "Its runs, timed or not, include those on the perfect crystal, and any on an element, but not those behind its hull of competing phases."]}}